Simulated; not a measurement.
{"material": "amorphous Hf₃₅Ti₃₄Sc₃₁ oxide", "nominal_atomic_percent": {"Hf": 12.3, "O": 64.85, "Sc": 10.9, "Ti": 11.95}, "how_its_cells_were_made": "The learned potential PET-MAD-S 1.6 cooled 6 melts of about 100 atoms (starting temperature 3700 to 4500 K) at 82 to 98 K/ps, with its pressure corrected to DFT's, to 45% of their starting temperature, and then to 300 K in a few ps. VASP, in r²SCAN+rVV10 without spin, then relaxed each glass's atoms and volume at 0 K. Springs kept the hot anions from pairing. So fast a quench leaves more disorder than a real glass has, and the composition may really crystallise or unmix.", "cell": "Number 5 of 6. One cell's values scatter about the glass's.", "atoms_in_the_cell": {"Hf": 12, "O": 63, "Sc": 10, "Ti": 12}, "structure": {"method": "A learned potential's quench, last relaxed in r²SCAN+rVV10 by our DFT code.", "cubic_cell_side_angstrom": 10.479, "positions_angstrom": {"Hf": [[9.66, 2.19, 1.78], [1.09, 9.32, 6.79], [8.85, 3.72, 9.48], [8.64, 0.89, 7.45], [7.03, 4.16, 3.3], [0.82, 9.48, 3.59], [2.81, 1.83, 1.21], [3.48, 6.42, 3.18], [3.88, 9.53, 2.37], [0.92, 0.87, 9.33], [6.8, 8.87, 9.41], [9.2, 6.3, 1.01]], "O": [[2.37, 4.01, 7.24], [10.41, 7.93, 0.48], [7.81, 7.87, 0.65], [4.53, 5.18, 9.51], [4.8, 7.97, 3.43], [9.61, 8.63, 2.9], [3.26, 2.37, 4.99], [2.2, 4.88, 3.7], [8.3, 7.4, 6.23], [10.44, 0.56, 0.65], [4.16, 2.8, 8.41], [8.73, 4.54, 7.52], [7.8, 10.35, 10.23], [5.95, 5.49, 6.91], [8.89, 10.12, 5.49], [0.15, 7.55, 7.72], [3.62, 3.62, 0.74], [4.85, 6.26, 1.52], [1.59, 2.66, 10.04], [10.16, 0.93, 3.49], [7.36, 7.74, 4.11], [2.33, 8.17, 3.02], [1.51, 9.13, 9.07], [2.16, 0.33, 2.58], [3.2, 6.72, 5.24], [7.22, 2.14, 8.2], [9.84, 2.17, 8.63], [4.86, 1.26, 6.62], [2.3, 5.91, 1.41], [8.21, 2.49, 0.44], [8.86, 3.2, 3.4], [10.21, 10.27, 7.94], [10.31, 5.76, 5.9], [5.76, 9.38, 1.37], [0.52, 8.2, 5.16], [2.13, 0.97, 7.61], [7.92, 5.27, 4.84], [3.09, 8.85, 7.03], [10.01, 4.26, 0.86], [2.86, 0.46, 10.29], [0.69, 3.37, 5.27], [6.05, 3.37, 1.8], [7.62, 5.75, 2.09], [2.21, 6.25, 9.38], [5.09, 7.57, 9.32], [7.54, 7.1, 8.57], [10.3, 5.97, 2.78], [7.35, 9.72, 7.53], [5.29, 10.24, 8.99], [3.92, 9.97, 4.48], [5.54, 2.01, 10.23], [9.7, 5.87, 9.46], [5.67, 8.05, 6.07], [6.61, 2.39, 4.25], [3.36, 8.39, 0.54], [5.48, 5.45, 4.05], [6.96, 4.65, 9.73], [6.65, 10.42, 4.58], [1.32, 0.11, 5.26], [1.24, 2.82, 2.29], [4.56, 1.09, 2.27], [8.71, 2.04, 5.85], [8.09, 0.69, 2.33]], "Sc": [[6.44, 7.54, 2.24], [9.09, 9.55, 1.13], [1.39, 1.88, 4.24], [4.96, 1.27, 4.54], [6.47, 0.91, 1.15], [9.32, 3.92, 5.58], [1.74, 5.09, 5.69], [3.54, 9.34, 9.16], [2.72, 4.11, 9.22], [9.41, 7.09, 4.41]], "Ti": [[6.08, 5.94, 8.62], [6.46, 6.34, 5.32], [5.42, 3.75, 0.21], [8.2, 1.09, 4.25], [4.0, 8.41, 5.47], [9.17, 6.35, 7.53], [7.38, 9.1, 5.69], [1.12, 4.79, 2.2], [5.55, 1.51, 8.35], [3.18, 2.25, 6.87], [3.75, 6.67, 0.11], [0.81, 7.45, 9.43]]}}, "density": {"method": "The volume that VASP's r²SCAN+rVV10 gave after the learned potential's quench.", "known_error": "It was 4% from the measured density (root mean square) in 45 oxide glasses and dense films.", "g_per_cm3": 6.02}, "thermal_conductivity": {"method": "Calculated by the harmonic theory of Allen and Feldman, in r²SCAN+rVV10 without spin, by our plane-wave PAW DFT code. That relaxed the cell's atoms again at its volume, to 0.003 eV/Å, and found its force constants by perturbation theory, at 500 eV and Γ. They were interpolated to 4×4×4 wavevectors, with the long-ranged forces of the Born charges. A mode's diffusivity sums its couplings to the others by the heat flux, and we gave that sum's delta function a Gaussian's standard deviation of 1.2 meV, which is four spacings of the lower half of the modes. The modes have Bose–Einstein statistics, and the structure is frozen at every temperature. Anharmonicity, the long free paths of sound waves, any electrons' heat and a film's interfaces are left out.", "known_error": "It usually reads low, and it failed its check on films. For about 55 bulk oxide glasses at room temperature, it gave a median 0.8 of the measured value, and 0.65 to 1.1 for eight in ten. About a quarter of those were measured as diffusivities, which we multiplied by our own heat capacities. For 19 oxide and nitride films the median was 0.8 too, but that range was 0.5 to 1.6, and it predicted the changes between one laboratory's films no better than assuming none. In–Zn and In–Ga–Zn oxides read 0.45 to 0.75, and no oxide of Hf or Zr could be checked. Other temperatures are nearly unchecked, and the cold values can be much lower still, as Si₃N₄'s was at 100 K.", "at_300_k_w_per_m_k": 0.971, "along_x_y_and_z_at_300_k_w_per_m_k": [0.935, 0.994, 0.984], "by_temperature_w_per_m_k": {"100 K": 0.423, "150 K": 0.627, "200 K": 0.781, "250 K": 0.892, "300 K": 0.971, "400 K": 1.07, "500 K": 1.13, "600 K": 1.16}}, "dielectric_response": {"method": "Perturbation theory in r²SCAN+rVV10 by our DFT code, on a shifted 2×2×2 mesh, with the ions' part from the harmonic modes at Γ. One soft mode can dominate that part in a cell.", "known_error": "These weren't themselves checked against measurements. In 356 oxide cells both constants were a median 2% above those of a method in VASP, whose static constant erred by about 25% against measured oxides. That one was 1.6 to 1.8 times too high for five of nine films with much La or Zr, and only 0.4 to 0.6 of the four highest measured constants, those of Nb₂O₅, SrTa₂O₆, LaLuO₃ and a bismuth borate.", "electronic_dielectric_constant": 4.7, "static_dielectric_constant": 20.3, "mean_born_charges_e": {"Hf": 5.05, "O": -2.51, "Sc": 4.02, "Ti": 4.75}}, "run_times": ["r²SCAN+rVV10 relaxation, perturbation theory with a field and Allen–Feldman sums in our DFT code (97 atoms): 505 s on 16 vCPUs (AMD EPYC)."]}